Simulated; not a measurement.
{"subject": "A step of wet etching: the Si–N bond of Si(OH)₃–NH₂, attacked in water by water, with 2 further water molecules", "context": "The cluster is a free molecule that stands for one site of silicon nitride, with no lattice to hold it. The etchant is met in rinses and every aqueous bath. Clusters and etchants are crossed systematically, so this needn't be a workable etch, and one step's rate isn't a film's etch rate.", "cluster_smiles": "O[Si:1](O)(O)[NH2:2]", "etchant_smiles": "[OH2:3]", "numbered_atoms": "1 is the centre, 2 leaves it, and 3 or an atom like it attacks. Protons on N, O, S and halogens are free to move, so the names are of the starting forms.", "total_charge": 0, "method": {"search": "A learned potential (OrbMol-v2), with a correction for the solvent that we fitted to DFT, searched at random for the complexes, intermediates and saddles, with protons passing directly or by way of the other molecules. It kept only paths on which the named etchant breaks the named bond, though a water may bind the centre too, and which leave the cluster's other bonds whole. So an attack by another of the molecules, on another bond or on a capping group may be faster. Most of that search ran on a quicker network that we taught to copy the potential, which then refined the lowest. All structures are closed shells, so no path by way of radicals, or of the solid's own electrons and holes, was searched.", "structures_and_vibrations": "B3LYP-D4 in PySCF, in a C-PCM continuum of water with SMD's radii (but at least 2 Å for metals), then converged the lowest candidates, followed each saddle downhill to both its ends by relaxations in short steps, and gave the vibrations, by differences of its forces. Its basis is def2-SVP on H to F, and def2-TZVP on heavier atoms without the main groups' f functions, with diffuse functions on N, chalcogens and halogens. Every structure, vibration and energy here is from DFT or beyond. ", "energies": "Final energies are single points by PySCF, in the def2-TZVPD basis with density fitting, in SMD's continuum of water at 25 °C, with SMD18's radii for Br and I and at least 2 Å for each metal. Elements past Kr have def2's scalar-relativistic core potentials, and there is no other relativity, no spin–orbit coupling and no counterpoise correction. The second continuum is C-PCM, with 1.2 times the van der Waals radii (1.32 Å for H, and at least 2.4 Å for metals) and no surface tensions. The values in a vacuum are on the same structures. There most ions with two or more negative charges don't bind their last electrons, which only the basis holds in. CCSD(T) is a composite estimate of its basis limit in a vacuum, with ωB97M-V's solvation energy added: Hartree–Fock in quadruple zeta, MP2's correlation extrapolated from triple and quadruple zeta (both by PySCF), and Psi4's DLPNO-CCSD(T) less its local MP2 in triple zeta, with its normal cut-offs, but for a tight one on pairs and looser ones on triples. The bases are jun-cc-pV(n+d)Z for H, B to F and Al to Cl, cc-pwCVnZ for the d block, and aug-cc-pwCVnZ less its highest diffuse shell for the heavier p block, with core potentials from Cu on. The d block's outer cores and the heavier p block's d shells are correlated, and other cores are frozen. On 14 small reactions of ours, the local approximation was 0.014 eV (0.6% of their mean size) from canonical CCSD(T) on average, and at most 0.04 eV (3%), and bound every complex a little too weakly.", "charges_and_bond_orders": "Charges, Wiberg's bond orders (both in intrinsic atomic orbitals) and frontier levels are ωB97M-V's in SMD. Atoms are numbered by their lines in that point's own structure, and angles are in degrees.", "free_energies": "A free energy adds to each method's energy the zero-point and thermal terms of a rigid rotor and harmonic oscillator, with Grimme's free-rotor entropy for soft modes, at 1 mol/L. Each state is the lowest arrangement that was found for it, with no symmetry number or entropy of conformers, so values are for one bond. Changes of conformer and of hydrogen bonds, the moves of protons away from an intermediate's centre or within the reactants' and products' complexes, and a metal's uptake of water are all taken to be fast.", "barriers_and_rates": "The barrier is the largest rise in free energy along the path, from the separate reactants, their complex, or any intermediate that is reached before that rise's top. B3LYP-D4, with estimated thermal terms, judges which minima off the path are so reached. But where such a minimum seemed deep enough to raise the barrier, and its way in lay within about 30 kJ/mol of that top, ωB97M-V at 25 °C settles it for all methods. Every method's barrier is along the path that is lowest by ωB97M-V, which needn't be its own lowest. Rates are Eyring's, with no tunnelling or recrossing. The continuum is that of pure water at 25 °C at every temperature, which is a rough stand-in for a hot or concentrated bath, and its own entropy is counted in the energy. Bringing molecules together costs a gas's entropy here, so a barrier from the separate reactants probably grows too fast with temperature, by roughly 15 kJ/mol in 100 K, and these rates give no reliable activation energy."}, "known_errors": "These calculations missed their check against measurements, in every method. On 31 measured rates of molecules in water, ωB97M-V's barriers are 13 kJ/mol (17%) off on average, which is over a hundredfold in rate. It orders 49 of 53 clearly different pairs of molecules' rates rightly, but its differences are about as far off as the measured ones are large. Against 19 etch rates of Si, Ge and their compounds, each taken as one site's barrier, it's 27 kJ/mol (30%) off, and orders only 16 of 21 clear pairs rightly, so it doesn't predict selectivities. Its 22 activation energies are 30 kJ/mol (51%) too low on average. No molecule tested an oxidation, fluoride's attack on Si, or any bond of Si or Ge but Si–O, and nothing tested HfO₂, ZrO₂, a low-k film or any III–V compound but AlN. For Si–N bonds, ωB97M-V's barriers are 38 kJ/mol (40%) too low on average against six etch rates of silicon nitride, and they wrongly make it faster than silica in dilute HF. In our own tests, three new searches in place of the one, with an earlier and less thorough way of following them up, moved 102 barriers by 4 kJ/mol (6%) on average, 13 of them by over 10, and by at most 26. Converging and vibrating the structures again in a triple-zeta basis on every atom moved 21 smaller cases' barriers by 1.2 kJ/mol (1.4%) on average, and by at most 4. The forces leave out the grid's response. Adding it, on a finer grid, moved 34 structures' free energies by 0.3 kJ/mol on average (0.4% of a typical barrier), and by at most 3.", "separate_reactants": {"about": "The zero of every level is the cluster alone at 1 mol/L, and the etchant together with its waters at 18.4 mol/L, which is pure water's 55.3 shared among such clusters, each in the continuum.", "cluster": {"centre": "Si2", "centre's_charge": 1.91, "centre's_neighbours": [{"atoms": "Si2–N1", "group": "NH₂, which leaves", "length_ang": 1.694, "bond_order": 0.83, "charge": -1.07, "hydrogen_bonds_accepted": 0}, {"atoms": "Si2–O3", "group": "OH", "length_ang": 1.649, "bond_order": 0.73, "charge": -0.92, "hydrogen_bonds_accepted": 0, "angle_from_the_leaving_atom": 118}, {"atoms": "Si2–O4", "group": "OH", "length_ang": 1.646, "bond_order": 0.74, "charge": -0.92, "hydrogen_bonds_accepted": 0, "angle_from_the_leaving_atom": 104}, {"atoms": "Si2–O5", "group": "OH", "length_ang": 1.644, "bond_order": 0.73, "charge": -0.92, "hydrogen_bonds_accepted": 0, "angle_from_the_leaving_atom": 111}], "highest_filled_eV": -10.012, "lowest_empty_eV": 0.642}, "etchant_with_its_waters": {"molecules": "3 H₂O", "highest_filled_eV": -11.383}}, "mechanism": "associative: the centre takes a new group, and the bond breaks afterwards", "lowest_path_found": [{"point": "the reactants' complex", "molecules": "SiH₅NO₃ + 3 H₂O", "free_energy_at_25_C_kJ_per_mol": {"ωB97M-V": 10.0, "PBE0-D3(BJ)": 1.6, "r²SCAN-D4": -0.2, "LC-ωPBE-D3(BJ)": 11.9, "CCSD(T)": 12.0, "ωB97M-V in C-PCM": 7.4}, "energy_without_thermal_terms_by_ωB97M-V_kJ_per_mol": -49.6, "centre": "Si2", "centre's_charge": 1.91, "centre's_neighbours": [{"atoms": "Si2–N5", "group": "NH₂, which leaves", "length_ang": 1.73, "bond_order": 0.74, "charge": -1.04, "hydrogen_bonds_accepted": 1}, {"atoms": "Si2–O1", "group": "OH", "length_ang": 1.646, "bond_order": 0.74, "charge": -0.92, "hydrogen_bonds_accepted": 0, "angle_from_the_leaving_atom": 116}, {"atoms": "Si2–O3", "group": "OH", "length_ang": 1.631, "bond_order": 0.77, "charge": -0.94, "hydrogen_bonds_accepted": 0, "angle_from_the_leaving_atom": 109}, {"atoms": "Si2–O4", "group": "OH", "length_ang": 1.634, "bond_order": 0.77, "charge": -0.95, "hydrogen_bonds_accepted": 0, "angle_from_the_leaving_atom": 108}]}, {"point": "saddle 1", "what": "Between the two ends of its descents, Si2–O6 forms, H9 moves from O8 to O1 and H14 moves from O6 to O8.", "unstable_mode_per_cm": "1005i", "that_mode_mostly_changes": ["O8–H9", "O1–H9"], "free_energy_at_25_C_kJ_per_mol": {"ωB97M-V": 60.3, "PBE0-D3(BJ)": 50.0, "r²SCAN-D4": 38.0, "LC-ωPBE-D3(BJ)": 54.8, "CCSD(T)": 68.1, "ωB97M-V in C-PCM": 63.8}, "energy_without_thermal_terms_by_ωB97M-V_kJ_per_mol": 6.6, "centre": "Si2", "centre's_charge": 1.85, "centre's_neighbours": [{"atoms": "Si2–N5", "group": "NH₃, which leaves", "length_ang": 1.933, "bond_order": 0.45, "charge": -0.76, "hydrogen_bonds_accepted": 0}, {"atoms": "Si2–O1", "group": "OH", "length_ang": 1.62, "bond_order": 0.83, "charge": -1.0, "hydrogen_bonds_accepted": 1, "angle_from_the_leaving_atom": 93}, {"atoms": "Si2–O3", "group": "OH", "length_ang": 1.664, "bond_order": 0.71, "charge": -0.92, "hydrogen_bonds_accepted": 0, "angle_from_the_leaving_atom": 88}, {"atoms": "Si2–O4", "group": "OH", "length_ang": 1.664, "bond_order": 0.71, "charge": -0.93, "hydrogen_bonds_accepted": 0, "angle_from_the_leaving_atom": 88}, {"atoms": "Si2–O6", "group": "OH₂", "length_ang": 1.962, "bond_order": 0.39, "charge": -0.74, "hydrogen_bonds_accepted": 0, "angle_from_the_leaving_atom": 177}], "other_changing_bonds": [{"atoms": "O1–H9", "length_ang": 1.193, "bond_order": 0.44}, {"atoms": "O6–H14", "length_ang": 1.074, "bond_order": 0.57}, {"atoms": "O8–H9", "length_ang": 1.234, "bond_order": 0.41}, {"atoms": "O8–H14", "length_ang": 1.418, "bond_order": 0.27}]}, {"point": "intermediate 1", "what": "an adduct", "molecules": "SiH₇NO₄ + 2 H₂O", "free_energy_at_25_C_kJ_per_mol": {"ωB97M-V": -7.1, "PBE0-D3(BJ)": -7.6, "r²SCAN-D4": -15.7, "LC-ωPBE-D3(BJ)": -5.9, "CCSD(T)": -5.0, "ωB97M-V in C-PCM": -6.3}, "energy_without_thermal_terms_by_ωB97M-V_kJ_per_mol": -78.8, "centre": "Si2", "centre's_charge": 1.86, "centre's_neighbours": [{"atoms": "Si2–N5", "group": "NH₃, which leaves", "length_ang": 1.987, "bond_order": 0.4, "charge": -0.76, "hydrogen_bonds_accepted": 0}, {"atoms": "Si2–O1", "group": "OH", "length_ang": 1.682, "bond_order": 0.69, "charge": -0.93, "hydrogen_bonds_accepted": 0, "angle_from_the_leaving_atom": 85}, {"atoms": "Si2–O3", "group": "OH", "length_ang": 1.678, "bond_order": 0.69, "charge": -0.93, "hydrogen_bonds_accepted": 0, "angle_from_the_leaving_atom": 85}, {"atoms": "Si2–O4", "group": "OH", "length_ang": 1.667, "bond_order": 0.72, "charge": -0.95, "hydrogen_bonds_accepted": 0, "angle_from_the_leaving_atom": 86}, {"atoms": "Si2–O6", "group": "OH", "length_ang": 1.753, "bond_order": 0.59, "charge": -0.9, "hydrogen_bonds_accepted": 1, "angle_from_the_leaving_atom": 176}]}, {"point": "saddle 2", "what": "Between the two ends of its descents, Si2–N5 breaks.", "unstable_mode_per_cm": "177i", "that_mode_mostly_changes": ["Si2–N5"], "free_energy_at_25_C_kJ_per_mol": {"ωB97M-V": 4.2, "PBE0-D3(BJ)": 5.4, "r²SCAN-D4": -2.6, "LC-ωPBE-D3(BJ)": 10.0, "CCSD(T)": 7.8, "ωB97M-V in C-PCM": 1.8}, "energy_without_thermal_terms_by_ωB97M-V_kJ_per_mol": -58.6, "centre": "Si2", "centre's_charge": 1.9, "centre's_neighbours": [{"atoms": "Si2–N5", "group": "NH₃, which leaves", "length_ang": 2.435, "bond_order": 0.22, "charge": -0.81, "hydrogen_bonds_accepted": 0}, {"atoms": "Si2–O1", "group": "OH", "length_ang": 1.657, "bond_order": 0.72, "charge": -0.92, "hydrogen_bonds_accepted": 0, "angle_from_the_leaving_atom": 83}, {"atoms": "Si2–O3", "group": "OH", "length_ang": 1.692, "bond_order": 0.64, "charge": -0.9, "hydrogen_bonds_accepted": 1, "angle_from_the_leaving_atom": 178}, {"atoms": "Si2–O4", "group": "OH", "length_ang": 1.656, "bond_order": 0.72, "charge": -0.92, "hydrogen_bonds_accepted": 0, "angle_from_the_leaving_atom": 83}, {"atoms": "Si2–O8", "group": "OH", "length_ang": 1.64, "bond_order": 0.75, "charge": -0.94, "hydrogen_bonds_accepted": 0, "angle_from_the_leaving_atom": 78}]}, {"point": "the products' complex", "molecules": "SiH₄O₄ + NH₃ + 2 H₂O", "free_energy_at_25_C_kJ_per_mol": {"ωB97M-V": -35.1, "PBE0-D3(BJ)": -42.7, "r²SCAN-D4": -49.4, "LC-ωPBE-D3(BJ)": -33.7, "CCSD(T)": -32.7, "ωB97M-V in C-PCM": -40.8}, "energy_without_thermal_terms_by_ωB97M-V_kJ_per_mol": -87.6, "centre": "Si2", "centre's_charge": 1.94, "centre's_neighbours": [{"atoms": "Si2–N5", "group": "NH₃, which leaves", "length_ang": 3.719, "bond_order": 0, "charge": -0.81, "hydrogen_bonds_accepted": 1}, {"atoms": "Si2–O1", "group": "OH", "length_ang": 1.628, "bond_order": 0.78, "charge": -0.95, "hydrogen_bonds_accepted": 0}, {"atoms": "Si2–O3", "group": "OH", "length_ang": 1.645, "bond_order": 0.73, "charge": -0.93, "hydrogen_bonds_accepted": 0}, {"atoms": "Si2–O4", "group": "OH", "length_ang": 1.644, "bond_order": 0.72, "charge": -0.93, "hydrogen_bonds_accepted": 0}, {"atoms": "Si2–O7", "group": "OH", "length_ang": 1.624, "bond_order": 0.77, "charge": -0.94, "hydrogen_bonds_accepted": 1}]}], "barrier": {"at_25_C_kJ_per_mol": {"ωB97M-V": 60.3, "PBE0-D3(BJ)": 50.0, "r²SCAN-D4": 38.3, "LC-ωPBE-D3(BJ)": 54.8, "CCSD(T)": 68.1, "ωB97M-V in C-PCM": 63.8}, "range_over_the_methods_kJ_per_mol": 29.8, "that_range_as_percent_of_ωB97M-V's_barrier": 49, "by_ωB97M-V_it_runs": "from the separate reactants to saddle 1", "its_parts_by_ωB97M-V_kJ_per_mol": {"energy_in_a_vacuum": 12.0, "the_continuum": -5.4, "zero_point_energy": 7.1, "thermal_enthalpy": -6.7, "minus_T_times_entropy": 53.3}, "the_same_rise_by_the_structures'_B3LYP-D4_kJ_per_mol": 61.1}, "rates": [{"celsius": 25, "barrier_by_ωB97M-V_kJ_per_mol": 60.3, "log10_of_the_rate_per_second_in_pure_water": {"ωB97M-V": 2.2, "PBE0-D3(BJ)": 4.0, "r²SCAN-D4": 6.1, "LC-ωPBE-D3(BJ)": 3.2, "CCSD(T)": 0.9, "ωB97M-V in C-PCM": 1.6}}, {"celsius": 80, "barrier_by_ωB97M-V_kJ_per_mol": 70.5, "log10_of_the_rate_per_second_in_pure_water": {"ωB97M-V": 2.4, "PBE0-D3(BJ)": 4.0, "r²SCAN-D4": 5.7, "LC-ωPBE-D3(BJ)": 3.3, "CCSD(T)": 1.3, "ωB97M-V in C-PCM": 1.9}}, {"celsius": 160, "barrier_by_ωB97M-V_kJ_per_mol": 85.6, "log10_of_the_rate_per_second_in_pure_water": {"ωB97M-V": 2.6, "PBE0-D3(BJ)": 3.9, "r²SCAN-D4": 5.3, "LC-ωPBE-D3(BJ)": 3.3, "CCSD(T)": 1.7, "ωB97M-V in C-PCM": 2.2}}], "net_reaction": {"about": "That bond's reaction with the neutral reagent, between separate molecules in the continuum with no explicit water, each at 1 mol/L but for water, which is pure. Against eight measured equilibria, ωB97M-V's net reactions are 28 kJ/mol (109%) too favourable for the four in which HF replaces a borate's OH, and 6 (47%) off on average for the rest.", "smiles": "N[Si](O)(O)O + O >> N + O[Si](O)(O)O", "free_energy_at_25_C_kJ_per_mol": {"ωB97M-V": -44.4, "PBE0-D3(BJ)": -42.2, "r²SCAN-D4": -47.3, "LC-ωPBE-D3(BJ)": -41.1, "CCSD(T)": -44.9, "ωB97M-V in C-PCM": -50.0}, "energy_without_thermal_terms_by_ωB97M-V_kJ_per_mol": -36.4}, "other_saddles_or_held_points": {"about": "These are the structures' own B3LYP-D4 energies, with no thermal terms, above the reactants' complex. None is on the paths above.", "list": [{"between": ["the reactants' complex", "an adduct"], "is_a_saddle": true, "energy_kJ_per_mol": 58.0, "changing_bonds_ang": ["Si–O 2.20"]}, {"between": ["intermediate 1", "an adduct"], "is_a_saddle": true, "energy_kJ_per_mol": 71.3, "changing_bonds_ang": ["O–H 1.21", "O–H 1.03", "O–H 1.22", "O–H 1.54"]}, {"between": ["the products' complex", "an adduct"], "is_a_saddle": true, "energy_kJ_per_mol": 78.4, "changing_bonds_ang": ["O–H 1.57", "Si–N 2.65", "O–H 1.07", "O–H 1.42", "O–H 1.02"]}]}, "starts_in_the_search": 10369, "series": ["Si–NH₂, with NH₂ or OH on the centre, in which what changes is the number of OH groups on the centre", "Si(OH)₃ bound to N, in which what changes is the group that leaves", "M(OH)₃–NH₂, in which what changes is the element M", "Si(OH)₃–NH₂ with each etchant"], "structures_ang": {"the separate cluster": ["N -0.417 1.092 0.897", "Si 0.075 -0.104 -0.197", "O 1.586 -0.743 -0.027", "O -1.065 -1.280 -0.042", "O 0.206 0.508 -1.717", "H -0.840 0.843 1.788", "H 0.068 1.985 0.951", "H 1.810 -1.150 0.822", "H -0.874 -2.156 -0.409", "H -0.549 1.004 -2.066"], "the reactants' complex": ["O 2.353 1.577 -1.707", "Si 1.243 0.743 -0.823", "O 1.858 0.839 0.683", "O 1.160 -0.762 -1.454", "N -0.361 1.389 -0.808", "O 0.319 -0.131 2.687", "O -1.791 -0.272 0.936", "O -0.765 -2.395 -0.467", "H 2.249 1.597 -2.670", "H 1.324 0.475 1.438", "H 0.454 -1.382 -1.127", "H -0.461 2.337 -0.440", "H -0.879 1.330 -1.687", "H -0.528 -0.247 2.193", "H 0.584 -1.026 2.950", "H -2.709 0.002 1.082", "H -1.388 0.395 0.310", "H -1.292 -1.739 0.048", "H -1.370 -2.731 -1.146"], "saddle 1": ["O -0.016 -0.758 -0.382", "Si 0.000 0.703 0.318", "O -1.393 1.599 0.479", "O 1.405 1.372 0.909", "N -0.328 -0.015 2.082", "O 0.387 1.503 -1.430", "O -0.399 -3.176 0.716", "O 0.000 -0.505 -2.779", "H 0.000 -0.774 -1.575", "H -1.204 -0.547 2.117", "H 1.939 1.843 0.254", "H -0.395 0.713 2.800", "H 0.415 -0.656 2.378", "H 0.236 0.766 -2.197", "H 0.025 2.362 -1.699", "H -1.697 2.108 -0.285", "H 0.439 -3.418 1.135", "H -0.237 -2.276 0.324", "H 0.821 -0.844 -3.164"], "intermediate 1": ["O -1.937 -0.277 1.623", "Si -0.486 -0.405 0.781", "O 0.101 -1.915 0.342", "O 0.531 0.915 0.779", "N 0.297 -0.813 2.561", "O -1.184 -0.156 -0.807", "O 0.970 2.312 -1.598", "O 0.439 -0.031 -2.972", "H -2.709 -0.141 1.057", "H -0.115 -2.166 -0.568", "H 0.616 1.416 -0.064", "H 0.153 -0.045 3.223", "H -0.113 -1.650 2.984", "H -0.161 -0.191 -2.197", "H -1.657 0.682 -0.920", "H 1.306 -0.970 2.504", "H 1.897 2.593 -1.637", "H 1.143 -0.692 -2.888", "H 0.910 1.534 -2.203"], "saddle 2": ["O 1.209 -1.396 0.852", "Si 0.043 -0.219 0.836", "O 1.037 1.097 0.457", "O -0.486 0.315 2.311", "N -1.436 -2.093 1.316", "O 2.027 1.660 -2.017", "O -0.678 1.664 -2.453", "O -0.983 -0.163 -0.442", "H 0.935 -2.292 1.089", "H 1.689 1.334 1.132", "H -1.038 -0.282 2.833", "H -1.273 -2.655 2.156", "H -2.397 -1.745 1.376", "H -1.418 -2.737 0.521", "H 1.764 1.464 -1.083", "H -0.916 1.252 -3.298", "H 0.308 1.733 -2.467", "H -0.843 0.533 -1.133", "H 2.455 2.529 -1.985"], "the products' complex": ["O 0.698 -1.385 1.668", "Si 0.248 0.149 1.358", "O 1.176 1.131 2.296", "O -1.307 0.482 1.776", "N -0.429 2.751 -1.211", "O -0.088 -3.310 -0.042", "O 0.379 0.453 -0.232", "O 0.025 -1.509 -2.094", "H 0.832 -1.587 -2.624", "H 2.137 1.020 2.262", "H -1.561 0.399 2.707", "H -0.137 3.544 -0.635", "H -1.448 2.797 -1.283", "H -1.008 -3.587 0.082", "H 0.380 -2.117 1.072", "H 0.058 1.371 -0.612", "H -0.090 -2.759 -0.865", "H 0.194 -0.759 -1.471", "H -0.060 2.918 -2.151"]}, "run_times": ["search by a learned potential (OrbMol-v2) plus a model of solvation, 2 runs (9 to 19 atoms): 269 to 790 s each on 16 vCPUs (AMD EPYC).", "convergence of saddles, with the descents to their ends, by B3LYP-D4 in C-PCM water, in PySCF, 5 runs (19 atoms): 255 to 615 s each on 8 vCPUs (AMD EPYC, Intel Xeon).", "relaxation of the lowest candidates by B3LYP-D4 in C-PCM water, in PySCF, 3 runs (19 atoms): 189 to 387 s each on 8 vCPUs (AMD EPYC, Intel Xeon).", "vibrations by B3LYP-D4 in C-PCM water, in PySCF, 5 runs (19 atoms): 231 to 260 s each on 16 vCPUs (AMD EPYC).", "def2-TZVPD single points in PySCF, in four functionals in SMD water, and in ωB97M-V also in C-PCM and a vacuum, 14 runs (3 to 19 atoms): 14 to 509 s each on 4 vCPUs (AMD EPYC, Intel Xeon).", "search by a learned potential (OrbMol-v2) plus a model of solvation, 4 runs (3 to 10 atoms): 10 to 237 s each on 4 vCPUs (AMD EPYC).", "relaxation of the lowest candidates by B3LYP-D4 in C-PCM water, in PySCF, 5 runs (3 to 10 atoms): 17 to 100 s each on 4 vCPUs (AMD EPYC, Intel Xeon).", "vibrations by B3LYP-D4 in C-PCM water, in PySCF, 5 runs (3 to 10 atoms): 7 to 106 s each on 4 vCPUs (AMD EPYC, Intel Xeon)."]}